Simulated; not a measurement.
{"formula": "HgPaSnI6", "space_group": "P-31c", "property": "electric field gradients and quadrupole couplings", "method": {"name": "r²SCAN+rVV10", "program": "dft", "known_error": "These runs use the DFT code's usual PAW data, as the ground state did."}, "notes": ["The gradients are for atoms at rest. Vzz is the tensor's principal value of largest size. A coupling is the size of eQVzz/h, for the isotope's tabulated quadrupole moment Q (Stone, IAEA, INDC(NDS)-0833, 2021).", "Spin–orbit coupling is left out, which can move the gradients at and beside Hg, Pa, Sn and I. In our tests it moved some heavy elements' by next to nothing, and Bi's in Bi₂Se₃ by over half.", "We haven't compared a gradient at Hg with measurement, so the known error doesn't cover it.", "The gradients are those of the magnetic state, whose order, uneven filling of the orbitals or slight distortion can give a site a gradient or an asymmetry that the structure's symmetry forbids. Where it makes a site's atoms differ, the largest is given. An NQR line leaves out the hyperfine field of that order, which would split it.", "The remaining notes are on the crystal's structure and ground state.", "Few compounds of Pa have been made, so a missing competing phase is likelier than usual.", "A partly filled 5f shell has several states in r²SCAN, and a calculation can end in one that is up to 0.1 eV per atom above the lowest, with another gap and another ranking of the magnetic orders.", "r²SCAN puts the filled 5f levels of protactinium too high and the empty ones too low, so the real gap may be much wider than r²SCAN's, as it was by 1.5 to 2 eV in our tests of three dioxides.", "With spin–orbit coupling a gap in r²SCAN+rVV10 is usually too narrow, so it needn't be nearer the real one than the gap without.", "r²SCAN+rVV10 can choose the wrong magnetic order, or give one to a crystal that really has none."], "caution": "Some of these results are doubtful; see the notes after them.", "values": {"sites": {"Hg": {"Vzz_1e21_V_per_m2": -0.56, "asymmetry": 0.0, "Vzz_axis": "along c", "isotope": "201Hg", "quadrupole_coupling_size_MHz": 5.25, "highest_NQR_line_MHz": 2.63}, "Pa": {"Vzz_1e21_V_per_m2": null}, "Sn": {"Vzz_1e21_V_per_m2": -1.45, "asymmetry": 0.0}, "I": {"Vzz_1e21_V_per_m2": -17.3, "asymmetry": 0.83, "isotope": "127I", "quadrupole_coupling_size_MHz": 289, "highest_NQR_line_MHz": 78.5}}}, "structure": {"cell": {"a": 7.975, "c": 15.198}, "sites": [["Hg", "2b", 0, 0, 0], ["Pa", "2c", "1/3", "2/3", 0.25], ["Sn", "2d", "2/3", "1/3", 0.25], ["I", "12i", 0.0108, 0.373, 0.1326]], "relaxed_in": "r²SCAN+rVV10", "starting_structure": "a calculated one from the Alexandria database"}, "ground_state": {"method": "r²SCAN+rVV10", "program": "dft", "energy_above_hull_meV_per_atom": 58, "magnetic_order": "antiferromagnetic", "kind_of_order_is_decided_in_this_method": false}, "notes_on_the_results": {"notes": ["In 10²¹ V/m², Vzz comes out as −1.2 (asymmetry 0.00) at Pa. That isn't given as a value, since the f shell may be partly filled, and this calculation can't be relied on for which of its orbitals are filled.", "Where the asymmetry is near 1, Vzz's sign and axis say little.", "The remaining notes are on the crystal's structure and ground state.", "The crystal's relaxation moved far from the starting structure.", "The crystal's strongest bonds, judged by their lengths, formed layers before its relaxation, and now form a three-dimensional network.", "The ground state's moments on protactinium are the spins alone, without the orbital moments that spin–orbit coupling brings. The real moments on protactinium, and their order, may be quite different, or they may vanish.", "The magnetic order is undecided, since the lowest states are too close to rank with confidence. The spins lie 8.0 Å or more apart and hardly couple, so they would be paramagnetic at all but the lowest temperatures.", "The ground state's band edges weren't searched for again with spin–orbit coupling, so its gap with that may be too wide."]}, "run_times": {"this_property": ["r²SCAN+rVV10 single point with electric field gradients (18 atoms, 75 k-points, spin-polarised): 73 s on 16 vCPUs (Intel Xeon)."]}}